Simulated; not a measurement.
{"formula": "Nb2CS", "space_group": "P6_3/mmc", "property": "dilute substitutional solute", "of": {"solute": "Ba", "on_the_site_of": "Nb"}, "method": {"name": "r²SCAN supercell, relaxed in a fixed cell and corrected for its strain", "program": "dft", "known_error": "In pure non-magnetic metals, plain r²SCAN missed 22 measured heats of solution by 0.13 eV on average and up to 0.5, 32 changes of volume by 0.6 Å³ and up to 3.8, with transition metals' the worst, and 18 bindings with a vacancy by 0.07 eV and up to 0.2, and all three heats at saturation were 0.3 to 0.7 eV too high; no compound was checked."}, "notes": ["One atom of Ba took the place of one of Nb in a supercell of 72 atoms that repeats every 10.0 Å, and the atoms were relaxed in the fixed cell."], "caution": "Some of these results are doubtful; see the notes after them.", "values": {"replaces": "Nb", "heat_of_solution_from_its_element_eV": 3.65, "chemical_potential_of_the_replaced_atom_for_that_heat_from_its_element_eV": -0.28, "heat_of_solution_at_saturation_eV": 7.84, "change_of_volume_Å3_per_solute_atom": 18.8, "strongest_binding_with_a_neighbouring_vacancy_that_is_not_rare_beside_it_at_that_chemical_potential_eV": 1.26, "that_vacancy_is_of": "S"}, "structure": {"cell": {"a": 3.325, "c": 11.542}, "sites": [["Nb", "4f", "1/3", "2/3", 0.5941], ["C", "2a", 0, 0, 0], ["S", "2c", "1/3", "2/3", 0.25]], "relaxed_in": "r²SCAN", "starting_structure": "a calculated one from the Materials Project"}, "ground_state": {"method": "r²SCAN", "program": "dft", "energy_above_hull_meV_per_atom": 18, "magnetic_order": "none"}, "notes_on_the_results": {"notes": ["Its heat of solution on Nb is 3.65 eV, counted from bcc Ba (space group Im-3m). That is for the growth of the host that favours the solute most, with a chemical potential, counted from the element at 0 K, of −0.28 eV for Nb, in equilibrium with solid Nb₂C from the Materials Project and solid Nb₆C₅ (structure by analogy). At saturation the heat on Nb is 7.84 eV, with chemical potentials, counted from the elements at 0 K, of −4.20 eV for Ba and −0.28 eV for Nb, in equilibrium with solid Nb₂C from the Materials Project, solid Nb₃S₄ from the Materials Project, solid Nb₆C₅ (structure by analogy) and solid BaNb₁₂S₁₆ (structure by analogy). That heat depends on how stable solid Nb₆C₅ and solid BaNb₁₂S₁₆ really are, for which only a predicted structure was used. The higher the heat at saturation, the less dissolves there. The other elements' sites weren't calculated, and may be cheaper.", "Relaxing moves the nearest atoms: 3 C by 0.22 Å outwards; 3 S by 0.27 Å outwards. The Ba ends 0.28 Å off the site, and as nearest neighbours has 3 C at 2.58 Å and 3 S at 2.72 Å. By the cell's stress and the host's bulk modulus, each atom of Ba would swell the crystal by 18.8 Å³, or 136% of a mean atom's volume. For the fixed cell's strain, 0.16 eV has been taken off its energy there. For a large misfit, larger cells changed the heats by up to 0.2 eV in our three tests, and may change them by more. This state has no moments, and no run started with one on the solute.", "Its binding energy with a vacancy of S at 2.63 Å is 1.26 eV, so they attract. There the Ba, which is on Nb, moves 0.96 Å towards the empty site, which is 37% of the way. With other neighbours it is 0.09 eV for C at 2.21 Å, −0.03 eV for Nb at 3.33 Å and −0.10 eV for Nb at 2.90 Å. Each is counted from the solute and the vacancy in cells of their own, with every cell corrected for its strain. With the vacancy of S at 2.63 Å, the Ba has gone 37% of the way to that site, and the pair might part more easily by leaving it there. A lone vacancy takes −0.25 eV on C, 0.64 eV on S and 1.05 eV on Nb, in the growth for which the heat of solution is given. With a cost under zero, by these energies the host would lose many such atoms in that growth, and a vacancy is rare only by comparison. The vacancies' order may differ at other chemical potentials. No other form of a vacancy was sought, such as one in which another element's atom has moved in or two neighbours have bonded, and that can be much cheaper. A vacancy of S is rare on its own, as it takes over 0.3 eV more than the cheapest. But at its best place beside the Ba it's cheaper than any lone vacancy, and no other there is over 0.3 eV cheaper still, so its binding counts. Any other kind that takes over 0.3 eV more than the cheapest is rare, and its binding doesn't count. In the cell that gives the binding of 1.26 eV, one Nb lies 6.9 Å away, about as far as the supercell reaches, yet its bond to one S, which is 7.0 Å from the defect, goes from 2.63 to 2.51 Å. So the distortion may be that of the defect and its copies together, and a lone one's may differ.", "A vacancy of S at 2.63 Å gains 1.26 eV beside the Ba, and alone takes only 0.64 eV in the growth for which the heat of solution is given. So by these energies the Ba would make its own vacancy, and dissolve more cheaply than the heat of solution says, which is for the lone atom.", "No site between the atoms was calculated. The cell without a vacancy was relaxed again after the Ba had been pushed 0.3 Å off its place, so that no symmetry could hold it. That gained no more than 0.02 eV. The cells with a vacancy kept their starting symmetry. A lower form may still have been missed. Zero-point motion and the entropy of vibrations are left out."]}, "run_times": {"this_property": ["Choice of a supercell: 4 s on 16 vCPUs (AMD EPYC).", "r²SCAN single point, 3 runs (8 atoms, 1,620 k-points): 19 s each on 4 vCPUs, summing to 57 s.", "r²SCAN single point, 16 runs: from 30 s to 3.7 min (both of those: 71 atoms, 3×3×3 k-mesh, spin-polarised) on 16 vCPUs, summing to 27 min.", "r²SCAN relaxation in a fixed cell, 16 runs (3×3×3 k-mesh): from 13 s (72 atoms, 4 steps) to 4.8 min (71 atoms, 8 steps) on 16 vCPUs, summing to 20 min.", "r²SCAN relaxation in a fixed cell (72 atoms, 3×3×3 k-mesh, 6 steps): 6.8 min on 16 vCPUs (Intel Xeon).", "Together these used 14 vCPU-hours.", "Its runs, timed or not, include those on the perfect crystal, but not any shared ones behind its elements' energies and its competing phases."]}}